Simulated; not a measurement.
{"material": "Co(0001) on LaAlO₃(11−20) (rhombohedral perovskite structure)", "family": "metal films on oxides and halides", "design": {"metal": "Co(0001)", "substrate": "LaAlO3(11-20)"}, "interface": "Co(0001) on LaAlO₃(11−20) (rhombohedral perovskite structure)", "metal_structure": "hcp", "model": "A clean film on a clean face, at 0 K. It is strained to a common cell with at least six of its atoms to a layer, and never to a smaller one or a multiple of that, even where the two lattices match, so it usually meets the face at many different sites. The work of adhesion is the work to part them, or twice the metal's surface energy if that is less. The contact angle follows from it by the Young–Dupré equation.", "method": "r²SCAN+rVV10 with PAW at 450 eV, in the DFT code. The learned potential PET-MAD searched for the face's reconstruction and the film's placing, and DFT relaxed the lowest that it found, with the ceramic's lower half held and the film's outer layers rigid. There is no dipole correction. Each material's crystal and surface energy, and an insulator's band edges, were calculated once beforehand, and aren't among this design's timed runs.", "check_against_measurements": {"summary": "The work of adhesion was compared with published wetting, mostly read at second hand (Harding 1970, Ogino 1973, Li 1992, Gladkikh 2015, and others). Nearly all is of liquid drops, whose works were divided by 0.78, the median ratio of the liquids' measured tensions to the calculated surface energies. On 46 pairs, changes were 0.73 J/m² off, against 0.84 for predicting none, but changes of substrate alone were no better than predicting none, and Fe, Co and Ni on silica came out about 1 J/m² too low. So the least change is supported only for a change of metal. A single contact angle, fitted to all pairs, does better, at 0.60. Pairs that reacted in the laboratory were left out, though some are allowed here, such as Ti on MgO. The angle was not scored, and the height and the barrier are unchecked. Three pairs that were found later, on Y₂O₃ and BaTiO₃, were missed by 0.4 to 0.6 J/m², and leave those figures nearly as they are. Only 16 of the listed crystals were compared, so the rest are unchecked, as are films of Sb, Bi and compounds.", "properties": {"work of adhesion": {"bar": "missed, with an error in a change of 0.73 J/m² where at most 0.45 was allowed, and 73% of signs right where 80% were needed", "least_change_taken_as_resolved": "0.8 J/m²"}}, "failed": {"a work of adhesion's change between two substrates": "an error in a change of 0.68 J/m², against a bar of 0.45 and 0.60 for predicting no change"}}, "warnings": ["The pair was screened for reactions by a potential with no spin, which can miss this metal's."], "work_of_adhesion_J_per_m2": 1.37, "work_to_part_J_per_m2": 1.37, "work_to_part_before_sides_relax_J_per_m2": 1.71, "work_to_part_by_PET_MAD_J_per_m2": 1.47, "given_back_as_sides_relax_J_per_m2": {"film": 0.08, "ceramic": 0.25}, "contact_angle_degrees": 118, "metal_surface_energy_J_per_m2": 2.55, "ceramic_surface_energy_mean_of_both_faces_J_per_m2": 1.86, "first_layer_above_highest_ceramic_atom_angstrom": 1.64, "first_layer_to_nearest_ceramic_atom": {"Co–O": {"least_angstrom": 1.92, "mean_angstrom": 2.51, "film_atoms": 22, "film_atoms_near_the_least": 11, "near_means_within_angstrom": 0.35}, "Co–La": {"least_angstrom": 3.0, "mean_angstrom": 3.4, "film_atoms": 22, "film_atoms_near_the_least": 10, "near_means_within_angstrom": 0.35}, "Co–Al": {"least_angstrom": 2.87, "mean_angstrom": 3.48, "film_atoms": 22, "film_atoms_near_the_least": 5, "near_means_within_angstrom": 0.35}}, "in_the_top_angstrom_of_a_cell_of_the_bare_face": "3 O and 2 La", "area_angstrom2": 121.3, "film_principal_strains": [0.0556, -0.0075], "angle_as_laid_between_film_shortest_in_plane_bond_and_face_shortest_repeat_degrees": 15.8, "k_mesh": [3, 2, 1], "electron_barrier_with_HSE06_edges_eV": 1.55, "ceramic_HSE06_gap_on_its_mesh_eV": 5.29, "barrier_range_over_the_middle_atoms_eV": 0.35, "barrier_definition": "The bulk's HSE06 conduction edge, lined up on the electrostatic potential at the slab's middle atoms, less the slab's r²SCAN+rVV10 Fermi level. The range is the span of those atoms' line-ups. That span is between single sites of a thin, relaxed slab, and isn't the mean's error. In 173 test designs the innermost atoms alone moved the mean by at most about 0.25 eV.", "bulk_HSE06_and_r2SCAN_edges_seconds_on_16_CPUs": 36, "crystals": ["LaAlO₃ is indexed in R-3c, with a = 5.353 Å, c = 13.077 Å, as DFT relaxed it. It started from the Crystallography Open Database's entry 1521190, which PET-MAD relaxed first."], "structure_relaxed_by_PET_MAD": {"cell_angstrom": [[-7.55, -5.344, 0.0], [7.591, -10.687, 0.0], [0.0, 0.0, 28.576]], "elements": ["O", "O", "O", "O", "O", "O", "O", "O", "O", "La", "La", "La", "La", "La", "La", "Al", "Al", "Al", "Al", "Al", "Al", "O", "O", "O", "O", "O", "O", "O", "O", "O", "O", "O", "O", "O", "O", "O", "O", "O", "O", "La", "La", "La", "La", "La", "La", "Al", "Al", "Al", "Al", "Al", "Al", "O", "O", "O", "O", "O", "O", "O", "O", "O", "O", "O", "O", "O", "O", "O", "O", "O", "O", "La", "La", "La", "La", "La", "La", "Al", "Al", "Al", "Al", "Al", "Al", "O", "O", "O", "O", "O", "O", "O", "O", "O", "O", "O", "O", "O", "O", "O", "O", "O", "O", "La", "La", "La", "La", "La", "La", "Al", "Al", "Al", "Al", "Al", "Al", "O", "O", "O", "O", "O", "O", "O", "O", "O", "Co", "Co", "Co", "Co", "Co", "Co", "Co", "Co", "Co", "Co", "Co", "Co", "Co", "Co", "Co", "Co", "Co", "Co", "Co", "Co", "Co", "Co", "Co", "Co", "Co", "Co", "Co", "Co", "Co", "Co", "Co", "Co", "Co", "Co", "Co", "Co", "Co", "Co", "Co", "Co", "Co", "Co", "Co", "Co", "Co", "Co", "Co", "Co", "Co", "Co", "Co", "Co", "Co", "Co", "Co", "Co", "Co", "Co", "Co", "Co", "Co", "Co", "Co", "Co", "Co", "Co", "Co", "Co", "Co", "Co", "Co", "Co", "Co", "Co", "Co", "Co", "Co", "Co", "Co", "Co", "Co", "Co", "Co", "Co", "Co", "Co", "Co", "Co"], "positions_angstrom": [[-3.779, -9.016, 5.5], [-3.793, -3.673, 5.5], [3.785, -9.016, 5.5], [0.024, -1.675, 5.5], [0.052, -12.362, 5.5], [0.038, -7.019, 5.5], [-1.878, -5.346, 6.412], [5.7, -10.689, 6.412], [-1.864, -10.689, 6.412], [-1.871, -8.017, 6.418], [-1.884, -2.674, 6.418], [5.693, -8.017, 6.418], [1.898, -2.674, 6.457], [1.925, -13.361, 6.457], [1.911, -8.018, 6.457], [0.009, -10.907, 6.594], [-0.005, -5.563, 6.594], [-0.018, -0.22, 6.594], [-3.737, -10.471, 6.594], [-3.751, -5.128, 6.594], [3.827, -10.471, 6.594], [1.904, -5.345, 6.539], [-5.66, -5.345, 6.539], [1.918, -10.688, 6.539], [-3.713, -6.776, 7.615], [3.864, -12.12, 7.615], [3.851, -6.776, 7.615], [-0.029, -9.258, 7.616], [-0.043, -3.914, 7.616], [-0.016, -14.601, 7.616], [-0.05, -6.543, 8.091], [-0.064, -1.2, 8.091], [-0.037, -11.887, 8.091], [-3.692, -9.49, 8.091], [-3.705, -4.147, 8.091], [3.872, -9.49, 8.091], [1.898, -2.672, 9.063], [1.925, -13.36, 9.063], [1.911, -8.016, 9.063], [1.904, -5.345, 9.209], [-5.66, -5.345, 9.209], [1.918, -10.688, 9.209], [-1.864, -10.688, 9.22], [-1.877, -5.345, 9.22], [5.7, -10.688, 9.22], [-3.774, -8.01, 9.187], [3.803, -13.354, 9.187], [3.789, -8.01, 9.187], [0.033, -8.022, 9.187], [0.019, -2.679, 9.187], [0.046, -13.366, 9.187], [-1.871, -8.016, 9.292], [-1.884, -2.672, 9.292], [5.693, -8.016, 9.292], [0.116, -4.082, 10.464], [0.143, -14.769, 10.464], [0.13, -9.426, 10.464], [-3.871, -6.605, 10.464], [3.707, -11.948, 10.464], [3.693, -6.605, 10.464], [0.109, -1.411, 10.614], [0.136, -12.098, 10.614], [0.123, -6.754, 10.614], [-3.864, -9.277, 10.614], [-3.878, -3.933, 10.614], [3.7, -9.277, 10.614], [-1.872, -5.337, 11.779], [5.69, -10.706, 11.769], [-1.863, -10.678, 11.773], [-1.856, -8.014, 11.848], [-1.894, -2.672, 11.841], [5.682, -8.012, 11.82], [1.904, -2.663, 11.826], [1.914, -13.373, 11.828], [1.911, -8.009, 11.855], [0.029, -10.682, 11.874], [0.026, -5.341, 11.879], [-7.55, -5.333, 11.88], [3.794, -5.348, 11.896], [-3.777, -5.355, 11.872], [3.8, -10.692, 11.876], [1.917, -5.374, 12.008], [-5.668, -5.329, 11.996], [1.912, -10.699, 11.995], [-3.686, -6.84, 12.99], [3.856, -12.099, 13.093], [3.945, -6.78, 13.149], [-0.005, -9.26, 13.078], [-0.04, -3.907, 13.069], [-0.124, -14.544, 13.032], [-3.715, -9.505, 13.435], [-3.72, -4.145, 13.404], [3.882, -9.46, 13.433], [-0.034, -6.546, 13.434], [-0.038, -1.192, 13.409], [-0.101, -11.915, 13.445], [1.9, -2.691, 14.401], [1.92, -13.338, 14.352], [1.919, -7.984, 14.404], [1.863, -5.297, 14.57], [-5.634, -5.366, 14.579], [1.917, -10.727, 14.516], [-1.863, -10.668, 14.634], [-1.88, -5.321, 14.631], [5.707, -10.706, 14.619], [-3.734, -7.952, 14.463], [3.809, -13.308, 14.471], [3.79, -7.96, 14.571], [0.032, -8.091, 14.517], [-0.004, -2.714, 14.457], [0.028, -13.45, 14.522], [-1.842, -8.067, 14.524], [-1.906, -2.64, 14.473], [5.66, -8.072, 14.894], [-0.005, -4.02, 15.73], [0.127, -14.947, 15.525], [0.148, -9.569, 15.692], [-3.764, -6.469, 15.469], [3.702, -11.948, 15.814], [3.676, -6.539, 15.872], [-9.827, -9.994, 17.437], [-8.043, -8.099, 17.203], [-6.387, -6.191, 17.412], [-12.153, -9.456, 17.328], [-9.05, -12.387, 17.338], [-7.417, -10.524, 17.22], [-5.589, -8.531, 17.31], [-11.484, -11.867, 17.288], [-6.7, -12.819, 17.321], [-4.928, -10.977, 17.305], [-3.268, -9.056, 17.31], [-6.07, -15.208, 17.243], [-4.282, -13.41, 17.222], [-2.552, -11.409, 17.317], [-8.415, -14.819, 17.301], [-5.27, -17.717, 17.255], [-3.644, -15.83, 17.175], [-1.875, -13.779, 17.117], [-7.692, -17.318, 17.296], [-2.899, -18.242, 17.247], [-1.106, -16.402, 17.389], [0.505, -14.457, 17.271], [-10.156, -11.438, 19.204], [-8.407, -9.475, 19.209], [-6.753, -7.58, 19.184], [-12.525, -10.893, 19.18], [-9.46, -13.855, 19.167], [-7.724, -11.864, 19.152], [-6.013, -9.974, 19.13], [-4.317, -7.98, 19.15], [-7.045, -14.28, 19.215], [-5.314, -12.382, 19.199], [-3.614, -10.412, 19.207], [-6.333, -16.716, 19.133], [-4.636, -14.808, 19.065], [-2.925, -12.908, 19.157], [-8.756, -16.264, 19.153], [-5.681, -19.14, 19.131], [-3.919, -17.208, 19.2], [-2.248, -15.245, 19.093], [-0.535, -13.368, 19.115], [-10.85, -8.908, 19.196], [-9.122, -7.105, 19.13], [0.203, -15.756, 19.217], [-9.791, -9.97, 21.072], [-8.077, -8.027, 21.072], [-6.363, -6.084, 21.072], [-12.199, -9.484, 21.072], [-9.097, -12.399, 21.072], [-7.383, -10.456, 21.072], [-5.669, -8.513, 21.072], [-11.505, -11.913, 21.072], [-6.69, -12.885, 21.072], [-4.975, -10.942, 21.072], [-3.261, -8.999, 21.072], [-5.996, -15.314, 21.072], [-4.282, -13.371, 21.072], [-2.568, -11.428, 21.072], [-8.404, -14.828, 21.072], [-5.302, -17.743, 21.072], [-3.588, -15.8, 21.072], [-1.874, -13.856, 21.072], [-7.71, -17.257, 21.072], [-2.894, -18.228, 21.072], [-1.18, -16.285, 21.072], [0.534, -14.342, 21.072], [-10.131, -11.428, 23.076], [-8.417, -9.484, 23.076], [-6.703, -7.541, 23.076], [-12.539, -10.942, 23.076], [-9.438, -13.856, 23.076], [-7.723, -11.913, 23.076], [-6.009, -9.97, 23.076], [-4.295, -8.027, 23.076], [-7.03, -14.342, 23.076], [-5.316, -12.399, 23.076], [-3.601, -10.456, 23.076], [-6.336, -16.771, 23.076], [-4.622, -14.828, 23.076], [-2.908, -12.885, 23.076], [-8.744, -16.285, 23.076], [-5.642, -19.2, 23.076], [-3.928, -17.257, 23.076], [-2.214, -15.314, 23.076], [-0.5, -13.371, 23.076], [-10.825, -8.999, 23.076], [-9.111, -7.056, 23.076], [0.194, -15.8, 23.076]]}, "structure_relaxed_by_DFT": {"cell_angstrom": [[-7.55, -5.344, 0.0], [7.591, -10.687, 0.0], [0.0, 0.0, 28.576]], "elements": ["O", "O", "O", "O", "O", "O", "O", "O", "O", "La", "La", "La", "La", "La", "La", "Al", "Al", "Al", "Al", "Al", "Al", "O", "O", "O", "O", "O", "O", "O", "O", "O", "O", "O", "O", "O", "O", "O", "O", "O", "O", "La", "La", "La", "La", "La", "La", "Al", "Al", "Al", "Al", "Al", "Al", "O", "O", "O", "O", "O", "O", "O", "O", "O", "O", "O", "O", "O", "O", "O", "O", "O", "O", "La", "La", "La", "La", "La", "La", "Al", "Al", "Al", "Al", "Al", "Al", "O", "O", "O", "O", "O", "O", "O", "O", "O", "O", "O", "O", "O", "O", "O", "O", "O", "O", "La", "La", "La", "La", "La", "La", "Al", "Al", "Al", "Al", "Al", "Al", "O", "O", "O", "O", "O", "O", "O", "O", "O", "Co", "Co", "Co", "Co", "Co", "Co", "Co", "Co", "Co", "Co", "Co", "Co", "Co", "Co", "Co", "Co", "Co", "Co", "Co", "Co", "Co", "Co", "Co", "Co", "Co", "Co", "Co", "Co", "Co", "Co", "Co", "Co", "Co", "Co", "Co", "Co", "Co", "Co", "Co", "Co", "Co", "Co", "Co", "Co", "Co", "Co", "Co", "Co", "Co", "Co", "Co", "Co", "Co", "Co", "Co", "Co", "Co", "Co", "Co", "Co", "Co", "Co", "Co", "Co", "Co", "Co", "Co", "Co", "Co", "Co", "Co", "Co", "Co", "Co", "Co", "Co", "Co", "Co", "Co", "Co", "Co", "Co", "Co", "Co", "Co", "Co", "Co", "Co"], "positions_angstrom": [[-3.779, -9.016, 5.5], [-3.793, -3.673, 5.5], [3.785, -9.016, 5.5], [0.024, -1.675, 5.5], [0.052, -12.362, 5.5], [0.038, -7.019, 5.5], [-1.878, -5.346, 6.412], [5.7, -10.689, 6.412], [-1.864, -10.689, 6.412], [-1.871, -8.017, 6.418], [-1.884, -2.674, 6.418], [5.693, -8.017, 6.418], [1.898, -2.674, 6.457], [1.925, -13.361, 6.457], [1.911, -8.018, 6.457], [0.009, -10.907, 6.594], [-0.005, -5.563, 6.594], [-0.018, -0.22, 6.594], [-3.737, -10.471, 6.594], [-3.751, -5.128, 6.594], [3.827, -10.471, 6.594], [1.904, -5.345, 6.539], [-5.66, -5.345, 6.539], [1.918, -10.688, 6.539], [-3.713, -6.776, 7.615], [3.864, -12.12, 7.615], [3.851, -6.776, 7.615], [-0.029, -9.258, 7.616], [-0.043, -3.914, 7.616], [-0.016, -14.601, 7.616], [-0.05, -6.543, 8.091], [-0.064, -1.2, 8.091], [-0.037, -11.887, 8.091], [-3.692, -9.49, 8.091], [-3.705, -4.147, 8.091], [3.872, -9.49, 8.091], [1.898, -2.672, 9.063], [1.925, -13.36, 9.063], [1.911, -8.016, 9.063], [1.904, -5.345, 9.209], [-5.66, -5.345, 9.209], [1.918, -10.688, 9.209], [-1.864, -10.688, 9.22], [-1.877, -5.345, 9.22], [5.7, -10.688, 9.22], [-3.774, -8.01, 9.187], [3.803, -13.354, 9.187], [3.789, -8.01, 9.187], [0.033, -8.022, 9.187], [0.019, -2.679, 9.187], [0.046, -13.366, 9.187], [-1.871, -8.016, 9.292], [-1.884, -2.672, 9.292], [5.693, -8.016, 9.292], [0.116, -4.082, 10.464], [0.143, -14.769, 10.464], [0.13, -9.426, 10.464], [-3.871, -6.605, 10.464], [3.707, -11.948, 10.464], [3.693, -6.605, 10.464], [0.109, -1.411, 10.614], [0.136, -12.098, 10.614], [0.123, -6.754, 10.614], [-3.864, -9.277, 10.614], [-3.878, -3.933, 10.614], [3.7, -9.277, 10.614], [-1.877, -5.335, 11.771], [5.692, -10.698, 11.783], [-1.862, -10.685, 11.772], [-1.862, -8.014, 11.852], [-1.896, -2.676, 11.862], [5.688, -8.011, 11.865], [1.896, -2.667, 11.845], [1.916, -13.368, 11.856], [1.914, -8.011, 11.864], [0.039, -10.683, 11.882], [0.023, -5.339, 11.883], [-7.537, -5.339, 11.883], [3.786, -5.344, 11.894], [-3.784, -5.351, 11.88], [3.786, -10.687, 11.878], [1.906, -5.35, 11.997], [-5.662, -5.339, 11.989], [1.911, -10.685, 11.982], [-3.694, -6.846, 12.971], [3.842, -12.117, 13.067], [3.878, -6.778, 13.081], [-0.033, -9.235, 13.047], [-0.045, -3.888, 13.037], [-0.051, -14.555, 13.015], [-3.699, -9.5, 13.455], [-3.732, -4.146, 13.421], [3.84, -9.466, 13.42], [-0.053, -6.542, 13.432], [-0.029, -1.199, 13.421], [-0.031, -11.89, 13.445], [1.903, -2.706, 14.434], [1.918, -13.372, 14.41], [1.906, -7.958, 14.415], [1.878, -5.324, 14.58], [-5.666, -5.349, 14.6], [1.924, -10.7, 14.566], [-1.842, -10.687, 14.633], [-1.884, -5.331, 14.628], [5.673, -10.707, 14.587], [-3.747, -7.905, 14.445], [3.808, -13.266, 14.479], [3.808, -7.91, 14.508], [0.012, -8.119, 14.488], [-0.011, -2.759, 14.459], [0.012, -13.485, 14.493], [-1.866, -8.035, 14.577], [-1.904, -2.642, 14.473], [5.678, -8.021, 14.581], [-0.019, -4.116, 15.671], [0.035, -14.964, 15.576], [0.132, -9.525, 15.67], [-3.79, -6.433, 15.473], [3.74, -11.903, 15.763], [3.764, -6.55, 15.796], [-9.774, -9.902, 17.575], [-7.943, -8.033, 17.32], [-6.291, -6.145, 17.603], [-12.14, -9.452, 17.518], [-9.028, -12.402, 17.481], [-7.314, -10.461, 17.377], [-5.529, -8.543, 17.468], [-11.418, -11.864, 17.385], [-6.644, -12.847, 17.471], [-4.83, -10.957, 17.442], [-3.152, -8.991, 17.516], [-6.002, -15.242, 17.439], [-4.226, -13.361, 17.337], [-2.514, -11.483, 17.461], [-8.363, -14.855, 17.447], [-5.289, -17.729, 17.344], [-3.552, -15.759, 17.33], [-1.829, -13.906, 17.473], [-7.655, -17.32, 17.476], [-2.807, -18.235, 17.327], [-1.048, -16.309, 17.497], [0.594, -14.356, 17.367], [-10.1, -11.359, 19.376], [-8.351, -9.417, 19.346], [-6.687, -7.528, 19.385], [-12.481, -10.855, 19.394], [-9.388, -13.783, 19.386], [-7.69, -11.824, 19.368], [-5.964, -9.932, 19.342], [-4.262, -7.916, 19.358], [-7.007, -14.266, 19.375], [-5.28, -12.346, 19.339], [-3.565, -10.38, 19.376], [-6.282, -16.688, 19.333], [-4.595, -14.769, 19.312], [-2.89, -12.859, 19.347], [-8.725, -16.223, 19.368], [-5.64, -19.095, 19.347], [-3.894, -17.197, 19.294], [-2.209, -15.294, 19.346], [-0.49, -13.326, 19.356], [-10.79, -8.875, 19.39], [-9.067, -7.008, 19.318], [0.237, -15.705, 19.399], [-9.714, -10.004, 21.375], [-8.0, -8.061, 21.375], [-6.286, -6.118, 21.375], [-12.122, -9.518, 21.375], [-9.021, -12.433, 21.375], [-7.307, -10.49, 21.375], [-5.592, -8.546, 21.375], [-11.428, -11.947, 21.375], [-6.613, -12.918, 21.375], [-4.899, -10.975, 21.375], [-3.185, -9.032, 21.375], [-5.919, -15.347, 21.375], [-4.205, -13.404, 21.375], [-2.491, -11.461, 21.375], [-8.327, -14.862, 21.375], [-5.225, -17.776, 21.375], [-3.511, -15.833, 21.375], [-1.797, -13.89, 21.375], [-7.633, -17.29, 21.375], [-2.817, -18.262, 21.375], [-1.103, -16.319, 21.375], [0.611, -14.376, 21.375], [-10.055, -11.461, 23.378], [-8.34, -9.518, 23.378], [-6.626, -7.575, 23.378], [-12.462, -10.975, 23.378], [-9.361, -13.89, 23.378], [-7.647, -11.947, 23.378], [-5.933, -10.004, 23.378], [-4.218, -8.061, 23.378], [-6.953, -14.376, 23.378], [-5.239, -12.433, 23.378], [-3.525, -10.49, 23.378], [-6.259, -16.805, 23.378], [-4.545, -14.862, 23.378], [-2.831, -12.918, 23.378], [-8.667, -16.319, 23.378], [-5.565, -19.234, 23.378], [-3.851, -17.29, 23.378], [-2.137, -15.347, 23.378], [-0.423, -13.404, 23.378], [-10.748, -9.032, 23.378], [-9.034, -7.089, 23.378], [0.271, -15.833, 23.378]]}, "notes_on_the_results": {"warnings": ["The ceramic's top, from which the height is taken, is at its highest O, and 0.22 Å above the bare face's. Of the atoms in its outer 1 Å, 2 of 9 O have risen by 0.19 to 0.22 Å and 2 of 9 O have sunk by 0.10 to 0.19 Å. The rest have kept their heights within 0.1 Å."]}, "run_times": ["search of a film's placings with PET-MAD (208 atoms): 164 s on 16 vCPUs (Intel Xeon).", "r²SCAN+rVV10 relaxation of a slab (208 atoms): 1,266 s on 60 vCPUs (AMD EPYC).", "r²SCAN+rVV10 relaxation of a slab, 4 runs (88 to 120 atoms): 63 to 2,779 s each on 16 vCPUs (AMD EPYC, Intel Xeon).", "r²SCAN+rVV10 levels of a slab (208 atoms): 250 s on 60 vCPUs (AMD EPYC)."]}